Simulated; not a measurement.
{"formula": "CaScMg6", "space_group": "P-6m2", "property": "optical response and colour of a metal", "method": {"name": "r²SCAN", "program": "dft", "known_error": "In our tests on 21 metals, its reflectance near 633 nm missed the measured one by 4 percentage points in the median, but by 19 to 28 in copper, TiN and AuAl₂, and in an earlier test by 38 in VN."}, "notes": ["The spectrum is that of independent particles, without local fields or spin–orbit coupling. The free electrons' damping isn't calculated, but taken as 0.1 eV. The transitions between bands are smeared by 0.1 eV, and their lifetimes, which would smooth peaks and dips, are left out.", "A reflectance is a flat surface's at normal incidence, and the colour is that of its mirror reflection in daylight. They and ε are means over polarisations. The film is free-standing and has that mean ε, and the sunlight is AM1.5G. The sphere is far smaller than the wavelength, and a value for a range is a mean over photon energy.", "The lowest plasmon is taken as the first energy at which ε₁ rises through zero with an ε₂ under 2, or under 5 if that zero is sharp. The strongest peak of energy loss can lie far higher. Over 8 eV ε₁ often grazes zero, so the plasmon can be many eV wide, and another zero could have counted. Its energy hasn't been tested against measurement."], "structure": {"cell": {"a": 6.632, "c": 5.174}, "sites": [["Ca", "1a", 0, 0, 0], ["Sc", "1d", "1/3", "2/3", 0.5], ["Mg", "3j", 0.4995, 0.5005, 0], ["Mg", "3k", 0.8258, 0.1742, 0.5]], "relaxed_in": "r²SCAN", "starting_structure": "a calculated one, made by putting other elements into a structure from the Materials Project or the Crystallography Open Database and relaxing it with the learned potential PET-OMat"}, "values": {"unscreened_plasma_energy_of_free_electrons_eV": 4.15, "least_unscreened_plasma_energy_over_polarisations_eV": 3.89, "polarisation_of_plasmon_and_onset": "none, as they are those of the mean ε", "lowest_plasmon_eV": 10.89, "interband_onset_eV": null, "reflectance_percent": {"450 nm": 66, "550 nm": 65, "633 nm": 65, "650 nm": 66}, "permittivity_at_633_nm": {"ε1": -10, "ε2": 12}, "interband_ε2": {"0.5 eV": 90, "0.75 eV": 56, "1 eV": 37, "1.25 eV": 24, "1.5 eV": 20, "2 eV": 12, "3 eV": 7.4, "5 eV": 2.7}, "plasmonic_quality_−ε1/ε2_at_633_nm": 0.8, "colour_CIELAB": {"L*": 84, "a*": 0, "b*": -1, "C*": 1}, "sunlight_absorbed_by_an_opaque_piece_percent": 28, "daylight_through_a_10_nm_film_percent": 29, "width_of_hyperbolic_range_eV": 0.0, "absorption_of_a_small_sphere_in_water_um2_per_um3": {"400 to 700 nm": 20, "700 to 1350 nm": 4.3}, "mean_interband_ε2_from_800_to_2500_nm": 42}, "ground_state": {"method": "r²SCAN", "program": "dft", "energy_above_hull_meV_per_atom": 41, "magnetic_order": "none"}, "notes_on_the_results": {"notes": ["The free electrons' plasma energy is 4.15 eV (4.3 across c and 3.9 along c). With the transitions between bands, the lowest plasmon lies at 10.89 eV, where the mean ε₁ rises through zero and ε₂, with the free electrons' part, is 0.11.", "The mean ε₂ of the transitions between bands is already over 1 at 0.3 eV, the lowest energy that is looked at, so no onset is given. A clear window, in which it stays under 1 just above the plasmon, is looked for only where the plasmon lies under 5 eV.", "At 633 nm, by axis, ε is −6.0 + 13i across c and −18 + 12i along c. Depending on the polarisation, it reflects 58% across c and 79% along c, a contrast of 21 points.", "The absorption of a small sphere of it in water has no strong, clear peak between 0.5 and 5 eV, but rises to 198 μm² per μm³ by 5 eV. The sphere's plasmon needs ε₁ near −3.5 and a small ε₂."]}, "run_times": {"this_property": ["r²SCAN single point with independent-particle optics (8 atoms, 441 k-points, 109 bands, k·p interpolation between the k-points): 56 s on 4 vCPUs (AMD EPYC)."]}}